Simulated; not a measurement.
{"series": "Ions by the loss of Cl from AlCl₃₋ₙ(NMe2)ₙ, in the gas", "what_changes": "the number of Cl ligands that NMe2 replaces, n", "about": "These values are gathered from the members' own records, and the series may have further members that aren't given here. A pair of members is compared in the methods that have both. The methods disagree on it if two put it in opposite orders, each by more than any stated margin, and it's otherwise too close to tell if one is within that margin. Signs are counted likewise. A percentage is null where the mean size is within the margin. Agreement between methods doesn't show that they're right.", "quantities": [{"quantity": "the threshold at 0 K of dissociative attachment, with the electron on what is lost, in eV", "methods_and_checks": ["A threshold is the least energy that an electron has to bring for the parts at rest, with no barrier or resonance calculated, and a negative one means that the step gives out energy. Single points in PySCF, in a triple-zeta basis with diffuse functions (quadruple zeta for CCSD(T)), on ωB97X-D3(BJ) structures, with a shared spin–orbit shift and, unless the value is vertical, zero-point energy. A member may never have been made. Each ion has the lowest form that any start reached. Other isomers weren't searched for, and may lie lower. Thresholds of attachment aren't checked against measurements."], "members": [{"member": "e⁻ + AlCl3 → AlCl2 + Cl⁻", "ωB97M-V": 1.42, "PBE0-D3(BJ)": 1.29, "r²SCAN-D4": 1.29, "B2GP-PLYP-D3(BJ)": 1.37, "CCSD(T)": 1.44}, {"member": "e⁻ + AlCl2(NMe2) → AlCl(NMe2) + Cl⁻", "ωB97M-V": 1.61, "PBE0-D3(BJ)": 1.44, "r²SCAN-D4": 1.43, "B2GP-PLYP-D3(BJ)": 1.54, "CCSD(T)": 1.58}, {"member": "e⁻ + AlCl(NMe2)2 → Al(NMe2)2 + Cl⁻", "ωB97M-V": 1.78, "PBE0-D3(BJ)": 1.6, "r²SCAN-D4": 1.56, "B2GP-PLYP-D3(BJ)": 1.7, "CCSD(T)": 1.72}], "agreement": {"margin": 0.05, "all methods": {"on_each_member's_sign": {"agree": 3, "disagree": 0}, "on_each_pair's_order": {"agree": 3, "disagree": 0}}, "PBE0-D3(BJ) against ωB97M-V": {"on_each_member's_sign": {"agree": 3, "disagree": 0}, "on_each_pair's_order": {"agree": 3, "disagree": 0}, "mean_difference": -0.16, "mean_absolute_difference_as_percent_of_the_mean_size": 10.0, "mean_absolute_difference_in_changes_between_members_as_percent_of_their_mean_size": 13.9}, "r²SCAN-D4 against ωB97M-V": {"on_each_member's_sign": {"agree": 3, "disagree": 0}, "on_each_pair's_order": {"agree": 3, "disagree": 0}, "mean_difference": -0.177, "mean_absolute_difference_as_percent_of_the_mean_size": 11.0, "mean_absolute_difference_in_changes_between_members_as_percent_of_their_mean_size": 25.0}, "B2GP-PLYP-D3(BJ) against ωB97M-V": {"on_each_member's_sign": {"agree": 3, "disagree": 0}, "on_each_pair's_order": {"agree": 3, "disagree": 0}, "mean_difference": -0.0667, "mean_absolute_difference_as_percent_of_the_mean_size": 4.2, "mean_absolute_difference_in_changes_between_members_as_percent_of_their_mean_size": 8.3}, "CCSD(T) against ωB97M-V": {"on_each_member's_sign": {"agree": 3, "disagree": 0}, "on_each_pair's_order": {"agree": 3, "disagree": 0}, "mean_difference": -0.0233, "mean_absolute_difference_as_percent_of_the_mean_size": 2.3, "mean_absolute_difference_in_changes_between_members_as_percent_of_their_mean_size": 22.2}}}, {"quantity": "the threshold at 0 K of dissociative ionisation, in eV", "methods_and_checks": ["A threshold is the least energy that an electron has to bring for the parts at rest, with no barrier or resonance calculated, and a negative one means that the step gives out energy. Single points in PySCF, in a triple-zeta basis with diffuse functions (quadruple zeta for CCSD(T)), on ωB97X-D3(BJ) structures, with a shared spin–orbit shift and, unless the value is vertical, zero-point energy. A member may never have been made. Each ion has the lowest form that any start reached. Other isomers weren't searched for, and may lie lower. The check that follows covers only the members that are marked as within it. On 16 measured thresholds of dissociative ionisation (of halomethanes, three hydrides and three carbonyls), ωB97M-V is off by a mean of 0.25 eV (2.1%), which passes the limit of 3% that was set beforehand, as do its trends."], "members": [{"member": "e⁻ + AlCl3 → AlCl2⁺ + Cl + 2 e⁻", "ωB97M-V": 12.74, "PBE0-D3(BJ)": 12.75, "r²SCAN-D4": 12.82, "B2GP-PLYP-D3(BJ)": 12.69, "CCSD(T)": 12.79}, {"member": "e⁻ + AlCl2(NMe2) → AlCl(NMe2)⁺ + Cl + 2 e⁻", "ωB97M-V": 12.18, "PBE0-D3(BJ)": 12.16, "r²SCAN-D4": 12.25, "B2GP-PLYP-D3(BJ)": 12.11, "CCSD(T)": 12.21}, {"member": "e⁻ + AlCl(NMe2)2 → Al(NMe2)2⁺ + Cl + 2 e⁻", "ωB97M-V": 11.51, "PBE0-D3(BJ)": 11.48, "r²SCAN-D4": 11.56, "B2GP-PLYP-D3(BJ)": 11.42, "CCSD(T)": 11.51}], "agreement": {"margin": 0.05, "all methods": {"on_each_member's_sign": {"agree": 3, "disagree": 0}, "on_each_pair's_order": {"agree": 3, "disagree": 0}}, "PBE0-D3(BJ) against ωB97M-V": {"on_each_member's_sign": {"agree": 3, "disagree": 0}, "on_each_pair's_order": {"agree": 3, "disagree": 0}, "mean_difference": -0.0133, "mean_absolute_difference_as_percent_of_the_mean_size": 0.2, "mean_absolute_difference_in_changes_between_members_as_percent_of_their_mean_size": 3.3}, "r²SCAN-D4 against ωB97M-V": {"on_each_member's_sign": {"agree": 3, "disagree": 0}, "on_each_pair's_order": {"agree": 3, "disagree": 0}, "mean_difference": 0.0667, "mean_absolute_difference_as_percent_of_the_mean_size": 0.5, "mean_absolute_difference_in_changes_between_members_as_percent_of_their_mean_size": 2.4}, "B2GP-PLYP-D3(BJ) against ωB97M-V": {"on_each_member's_sign": {"agree": 3, "disagree": 0}, "on_each_pair's_order": {"agree": 3, "disagree": 0}, "mean_difference": -0.07, "mean_absolute_difference_as_percent_of_the_mean_size": 0.6, "mean_absolute_difference_in_changes_between_members_as_percent_of_their_mean_size": 3.3}, "CCSD(T) against ωB97M-V": {"on_each_member's_sign": {"agree": 3, "disagree": 0}, "on_each_pair's_order": {"agree": 3, "disagree": 0}, "mean_difference": 0.0267, "mean_absolute_difference_as_percent_of_the_mean_size": 0.2, "mean_absolute_difference_in_changes_between_members_as_percent_of_their_mean_size": 4.1}}}, {"quantity": "the threshold at 0 K of dissociative attachment, with the electron on what remains, in eV", "methods_and_checks": ["A threshold is the least energy that an electron has to bring for the parts at rest, with no barrier or resonance calculated, and a negative one means that the step gives out energy. Single points in PySCF, in a triple-zeta basis with diffuse functions (quadruple zeta for CCSD(T)), on ωB97X-D3(BJ) structures, with a shared spin–orbit shift and, unless the value is vertical, zero-point energy. A member may never have been made. Each ion has the lowest form that any start reached. Other isomers weren't searched for, and may lie lower. Thresholds of attachment aren't checked against measurements."], "members": [{"member": "e⁻ + AlCl3 → AlCl2⁻ + Cl", "ωB97M-V": 2.58, "PBE0-D3(BJ)": 2.58, "r²SCAN-D4": 2.77, "B2GP-PLYP-D3(BJ)": 2.63, "CCSD(T)": 2.62}, {"member": "e⁻ + AlCl2(NMe2) → AlCl(NMe2)⁻ + Cl", "ωB97M-V": 3.35, "PBE0-D3(BJ)": 3.31, "r²SCAN-D4": 3.45, "B2GP-PLYP-D3(BJ)": 3.4, "CCSD(T)": 3.33}, {"member": "e⁻ + AlCl(NMe2)2 → Al(NMe2)2⁻ + Cl", "ωB97M-V": 4.08, "PBE0-D3(BJ)": 4.02, "r²SCAN-D4": 4.09, "B2GP-PLYP-D3(BJ)": 4.14, "CCSD(T)": 4.02}], "agreement": {"margin": 0.05, "all methods": {"on_each_member's_sign": {"agree": 3, "disagree": 0}, "on_each_pair's_order": {"agree": 3, "disagree": 0}}, "PBE0-D3(BJ) against ωB97M-V": {"on_each_member's_sign": {"agree": 3, "disagree": 0}, "on_each_pair's_order": {"agree": 3, "disagree": 0}, "mean_difference": -0.0333, "mean_absolute_difference_as_percent_of_the_mean_size": 1.0, "mean_absolute_difference_in_changes_between_members_as_percent_of_their_mean_size": 4.0}, "r²SCAN-D4 against ωB97M-V": {"on_each_member's_sign": {"agree": 3, "disagree": 0}, "on_each_pair's_order": {"agree": 3, "disagree": 0}, "mean_difference": 0.1, "mean_absolute_difference_as_percent_of_the_mean_size": 3.0, "mean_absolute_difference_in_changes_between_members_as_percent_of_their_mean_size": 12.0}, "B2GP-PLYP-D3(BJ) against ωB97M-V": {"on_each_member's_sign": {"agree": 3, "disagree": 0}, "on_each_pair's_order": {"agree": 3, "disagree": 0}, "mean_difference": 0.0533, "mean_absolute_difference_as_percent_of_the_mean_size": 1.6, "mean_absolute_difference_in_changes_between_members_as_percent_of_their_mean_size": 0.7}, "CCSD(T) against ωB97M-V": {"on_each_member's_sign": {"agree": 3, "disagree": 0}, "on_each_pair's_order": {"agree": 3, "disagree": 0}, "mean_difference": -0.0133, "mean_absolute_difference_as_percent_of_the_mean_size": 1.2, "mean_absolute_difference_in_changes_between_members_as_percent_of_their_mean_size": 6.7}}}]}